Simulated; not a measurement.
{"formula": "ZrCoNiGa", "space_group": "F-43m", "property": "plasma frequency and Fermi velocity", "method": {"name": "r²SCAN", "program": "The DFT code and BoltzTraP2 26.3.1", "known_error": "In our tests on 28 metals, its plasma frequencies missed the measured ones by 13% in the median and were mostly too high, most of all in the magnets Fe and FeSn, at 1.7 and 2.6 times the measured."}, "notes": ["BoltzTraP2 interpolated the bands from 120 irreducible k-points. The sums over the Fermi surface are at 300 K, without spin–orbit coupling. The plasma frequency is Drude's, unscreened. All electrons are taken to have one mean free path λ, which isn't calculated. Correlations that make electrons heavier are left out.", "These are the figures of the magnetic order that is given, and can change much with that order.", "The remaining notes are on the crystal's structure and ground state.", "r²SCAN puts the magnetic metals Cr, Fe and Co too low in energy beside many of their compounds, so one that has been made can seem unstable, most of all where that element is among its competing phases.", "r²SCAN can give a metal moments that are too large, or that the real one lacks, and can choose the wrong order."], "values": {"plasma_frequency_eV": 3.32, "rms_fermi_velocity_1e5_m_per_s": 5.95, "resistivity_times_mean_free_path_1e-16_ohm_m2": 27.6, "spin_polarisation_of_current_percent": 100}, "structure": {"cell": {"a": 6.084}, "sites": [["Zr", "4a", 0, 0, 0], ["Co", "4c", 0.25, 0.25, 0.25], ["Ni", "4d", 0.75, 0.75, 0.75], ["Ga", "4b", 0.5, 0.5, 0.5]], "relaxed_in": "r²SCAN", "starting_structure": "a calculated one from the Open Quantum Materials Database"}, "ground_state": {"method": "r²SCAN", "program": "dft", "energy_above_hull_meV_per_atom": 19, "magnetic_order": "ferromagnetic"}, "notes_on_the_results": {"notes": ["The mean plasma frequency is 3.31 eV for the majority spin and 0.12 eV for the minority spin, which add in squares. In these sums the two spins have 0.16 and 0.01 states per eV and atom, with root-mean-square velocities of 6.06 and 1.10 × 10⁵ m/s. With one relaxation time, the current's spin polarisation is 100%, in favour of the majority spin."]}, "run_times": {"this_property": ["r²SCAN single point with band energies, 3 runs (4 atoms, 16×16×16 k-mesh, spin-polarised): from 30 s (bands at 56 k-points) to 39 s (bands at 320 k-points) on 4 vCPUs (AMD EPYC), summing to 1.7 min.", "BoltzTraP2, band interpolation and Boltzmann transport, 2 runs (4 atoms, 8 bands): 9 s (120 irreducible k-points) and 12 s (56 irreducible k-points) on 4 vCPUs (AMD EPYC).", "Together these used 8.3 vCPU-minutes."]}}